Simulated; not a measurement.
{"formula": "YbSe", "space_group": "Fm-3m", "property": "the elastic constants, and the bulk, shear and Young's moduli", "method": {"name": "small strains, starting from the crystal as relaxed in vdW-DF2", "program": "VASP 6.6.1", "run_in": "vdW-DF2", "as_run": ["VASP strained the relaxed crystal, in vdW-DF2."], "in_general": "The cell is strained slightly along each independent direction, its atoms are relaxed, and the elastic constants are read from the stresses, in the ground state's own method and magnetic order. The moduli are Hill's means for a dense polycrystal at 0 K. They say how a perfect crystal gives at first, and nothing of when it yields or breaks. Our DFT code, VASP or ABINIT gives the forces and stresses, and our own scripts fit the constants to them. Outside our DFT code they also relax the atoms, and they correct VASP's stress for its cutoff."}, "notes": ["VASP strained the relaxed crystal, in vdW-DF2."], "values": {"bulk_modulus_in_GPa": 45, "shear_modulus_in_GPa": 34, "Young's_modulus_in_GPa": 81}, "structure": {"cell": {"a": 6.043}, "sites": [["Yb", "4a", 0, 0, 0], ["Se", "4b", 0.5, 0.5, 0.5]], "relaxed_in": "vdW-DF2", "starting_structure": "a measured one from the Crystallography Open Database"}, "notes_on_the_results": {"notes": ["Elastic constants in GPa (atoms relaxed under strains of about 2%): C₁₁ = 109, C₁₂ = 12.8, C₄₄ = 26.5.", "A polycrystal, by Hill's mean: bulk modulus 44.8 GPa, shear modulus 33.6 GPa, Young's modulus 80.7 GPa, Poisson's ratio 0.20."]}, "run_times": {"this_calculation": ["The learned potential PET-OMat, finite-difference Hessian to precondition DFT's relaxation, 2 runs (2 atoms): 1 s each on 4 vCPUs (AMD EPYC).", "VASP, vdW-DF2 relaxation in a fixed cell for the elastic constants, 2 runs (2 atoms, 19×19×19 k-mesh, 1 step): 3.2 to 3.3 min each on 16 vCPUs (Intel Xeon).", "Together these used 1.7 vCPU-hours."]}}